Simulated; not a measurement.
{"material": "amorphous SiO₂/largely crystalline HfO₂ with an oxide layer of 75% Te and 25% Zr", "family": "dipole layers between amorphous silica and largely crystalline hafnia", "design": {"dopant": "Te", "codopant": "Zr", "share": 25}, "added_cations_1e14_per_cm2": {"Te": 5.44, "Zr": 1.81}, "method": "Learned potentials made this structure. NEP89 quenched the two films, and PET-MAD relaxed them, and then, with every mass set to 25 u, melted the middle of the stack at 5000 K, held it at 3200 K for 4.5 ps, cooled it to 1400 K in 9 ps and then to 100 K, and relaxed it. r²SCAN at 500 eV (PAW, Γ point, dipole correction) then relaxed it for up to 12 steps, towards 0.12 eV/Å. Atoms tagged 0 stayed where the potentials put them, and those tagged 2 moved as one body. The undoped stacks' and crystalline oxides' values were calculated beforehand in the DFT code, with the same PAW files. A threshold shift is the vacuum step of a blank, which is the same stack with a layer of HfO₂, less this stack's.", "check_against_measurements": "This method missed its check: for six elements, differences between mean shifts were 0.32 V off, where 0.25 was allowed and predicting no change gives 0.44. That supports a large change's direction, and not its size. The other quantities are unchecked. No measured shift was compared for Te. No measured shift was compared for Zr.", "limits": "There is no silicon channel, gate metal or fixed charge, and the layer was put at the interface by hand. The potentials have no explicit long-range electrostatics. PET-MAD's energies favour large dipoles more than r²SCAN's do, so it probably exaggerates differences between layers. The slab's free faces can set its gap. The melt's height is fixed by an assumed volume for each oxide, which the added thickness mostly repeats.", "note": "This is one small glass. Its step scatters from glass to glass by 0.6 to 1.2 V, depending on the layer, so only the mean of many is a prediction. A state's shares are as the DFT code divides it among the atoms, and another division would give other shares.", "zero_of_the_shifts": "The blank only adds HfO₂ to HfO₂, which should shift nothing, yet its vacuum step lies 0.26 ± 0.05 V from that of the stack with no layer, for an unknown cause. So the zero of these shifts is unsure by about that much, and those from the blank were mostly more negative than the measured ones.", "threshold_shift_of_all_cells_V": {"mean": -0.697, "standard_error": 0.067, "cells": 126, "mean_from_the_stack_with_no_layer": -0.439}, "r2SCAN": {"vacuum_step_hafnia_less_silica_eV": -1.442, "slab_gap_eV": 3.365, "highest_filled_state_shares": {"O": 0.76, "Si": 0.0, "Hf": 0.04, "Zr": 0.0, "Te": 0.19}, "lowest_empty_state_shares": {"O": 0.44, "Si": 0.0, "Hf": 0.05, "Zr": 0.01, "Te": 0.5}, "threshold_shift_V": 0.444, "largest_force_left_eV_per_angstrom": 0.127, "dopants": {"Te": {"effective_coordination_number": 3.38, "oxygen_bond_angstrom": 1.938, "share_of_its_oxygens_on_Si": 0.0, "share_of_its_oxygens_on_Hf": 0.79}, "Zr": {"effective_coordination_number": 4.39, "oxygen_bond_angstrom": 2.02, "share_of_its_oxygens_on_Si": 0.11, "share_of_its_oxygens_on_Hf": 0.78}}, "Si_O_Si_bridges": 48, "oxygens_on_one_Si": 1, "O_O_bonds": 0}, "structure_from_the_learned_potentials": {"cell_angstrom": [10.5, 10.5, 30.0], "elements": "O O Si Si Si Si O Si O O O Si O O O O O O O O Si Si Si Si O O O O O O O Si O O O O O O Si O Si O O O Si Si Si Si O O Si Si Si O O O Si O O O O O O Si Si Si O O O O O O Hf O O O Hf O Hf O O Hf Hf O Hf O O O O Hf O Hf Hf O O O O O O O O O O O O O O O O Hf O O Hf Hf O Hf O O O O Hf Hf Hf O Hf Hf Hf Hf O O O O O O Hf O O O O Hf Hf O O Hf Zr O O Te O O O Te O O O Te O O O Te O O Zr Te O Te O O", "tags": "010000111110011101010010010000100010011011011011111011111011000100110000112111222221222122211122112221212111111212222112121212211211222112112121111111111111111111111111", "positions_angstrom": [[1.488, 1.186, 7.052], [3.905, 1.548, 9.966], [5.208, 3.607, 6.396], [2.001, 6.512, 8.617], [0.108, 1.765, 7.747], [2.524, 10.424, 6.826], [0.388, 3.576, 11.222], [8.825, 0.523, 11.352], [3.625, 3.465, 12.089], [4.141, 0.509, 12.528], [7.83, 1.336, 10.372], [10.142, 4.735, 8.047], [2.964, 9.984, 8.345], [9.289, 7.392, 10.076], [4.586, 9.559, 10.359], [7.887, 10.381, 12.554], [0.076, 7.246, 5.253], [8.489, 7.872, 12.666], [6.92, 10.474, 6.265], [5.713, 8.856, 12.763], [5.449, 0.636, 6.599], [6.545, 5.991, 6.538], [4.145, 4.994, 11.968], [3.738, 6.014, 6.261], [5.057, 3.62, 8.013], [6.783, 3.706, 9.678], [7.717, 6.801, 5.782], [5.443, 2.107, 5.919], [2.614, 6.814, 5.429], [1.752, 9.341, 5.894], [2.236, 7.288, 9.994], [5.653, 4.68, 9.076], [9.348, 0.839, 7.237], [1.266, 7.563, 7.621], [7.094, 8.633, 10.661], [9.539, 5.99, 7.226], [3.376, 6.123, 7.846], [5.008, 5.495, 13.268], [9.438, 4.259, 11.013], [9.103, 8.836, 6.368], [4.402, 9.511, 11.966], [0.381, 1.706, 9.375], [10.342, 3.314, 7.266], [10.106, 1.277, 11.926], [7.004, 2.668, 10.855], [9.23, 7.217, 6.182], [3.857, 1.911, 11.576], [7.254, 8.89, 12.242], [4.795, 5.189, 10.408], [9.257, 4.48, 9.406], [0.74, 2.014, 10.972], [4.172, 0.146, 9.224], [2.194, 7.317, 11.608], [8.203, 3.428, 11.717], [9.503, 5.594, 11.91], [0.645, 7.626, 12.074], [9.626, 7.157, 11.683], [7.96, 9.428, 8.462], [2.13, 1.594, 11.602], [9.465, 9.806, 10.514], [6.523, 4.466, 5.97], [3.907, 4.44, 5.833], [3.986, 0.092, 6.079], [8.454, 8.763, 9.799], [1.427, 7.761, 6.004], [8.323, 10.082, 7.035], [5.699, 2.26, 11.674], [2.771, 5.899, 12.071], [5.176, 6.732, 6.071], [1.083, 5.178, 8.657], [6.45, 5.825, 8.189], [5.37, 0.556, 8.218], [7.6, 6.484, 20.505], [9.226, 0.219, 21.15], [7.553, 4.178, 22.925], [1.795, 2.083, 17.122], [1.873, 9.542, 19.492], [2.281, 5.34, 20.949], [7.554, 7.959, 24.304], [0.559, 6.712, 22.722], [4.054, 4.184, 22.934], [5.804, 5.295, 23.208], [4.052, 7.962, 24.31], [7.327, 6.467, 15.597], [5.804, 0.051, 23.217], [0.554, 4.183, 22.934], [9.303, 1.413, 24.697], [0.962, 4.73, 16.157], [2.303, 1.418, 24.704], [4.053, 2.714, 24.328], [5.804, 1.415, 24.694], [0.308, 1.906, 20.653], [7.416, 1.746, 20.744], [9.397, 5.807, 21.029], [2.304, 9.11, 24.741], [2.304, 3.863, 24.747], [1.926, 7.827, 14.979], [7.294, 5.474, 18.795], [9.3, 3.858, 24.746], [0.556, 9.437, 22.924], [4.046, 1.465, 22.741], [4.389, 2.524, 18.443], [2.302, 6.668, 24.688], [3.44, 0.148, 18.72], [7.552, 1.46, 22.739], [2.36, 7.935, 20.693], [3.406, 5.895, 16.206], [5.735, 0.388, 21.094], [5.8, 5.755, 21.093], [1.686, 6.649, 16.749], [7.226, 2.935, 17.813], [4.042, 6.713, 22.724], [9.076, 9.682, 19.432], [0.556, 7.96, 24.309], [5.806, 9.106, 24.736], [2.304, 0.056, 23.222], [7.554, 9.433, 22.918], [3.301, 2.922, 15.279], [4.85, 8.01, 19.258], [4.052, 9.437, 22.924], [4.374, 8.895, 17.558], [0.554, 2.713, 24.329], [5.717, 4.121, 18.834], [9.305, 6.663, 24.676], [4.044, 6.718, 20.513], [9.304, 5.294, 23.208], [2.303, 5.3, 23.213], [4.09, 1.366, 20.395], [5.474, 0.089, 17.262], [5.807, 3.86, 24.747], [8.132, 1.088, 15.309], [2.444, 2.659, 20.54], [5.802, 6.666, 24.675], [0.555, 1.465, 22.742], [7.554, 2.711, 24.325], [7.728, 3.831, 14.866], [9.057, 2.778, 20.904], [9.302, 9.104, 24.734], [0.378, 0.429, 19.218], [0.689, 6.674, 20.536], [9.305, 0.05, 23.217], [5.81, 2.931, 20.48], [7.552, 6.707, 22.72], [3.869, 1.544, 16.785], [5.125, 6.153, 15.264], [3.114, 8.526, 12.24], [0.097, 8.34, 19.582], [9.205, 8.726, 15.756], [2.405, 8.335, 17.789], [2.418, 0.193, 21.09], [5.077, 7.99, 15.971], [1.906, 9.63, 14.61], [4.134, 5.305, 19.106], [7.808, 8.302, 19.977], [0.352, 3.609, 19.513], [7.787, 4.918, 16.608], [8.602, 9.676, 17.287], [3.144, 10.254, 15.91], [1.252, 5.982, 18.683], [1.426, 3.033, 15.516], [10.154, 7.372, 16.579], [5.68, 1.971, 15.667], [7.195, 1.058, 17.161], [6.974, 2.206, 14.277], [0.237, 9.973, 15.571], [2.128, 4.095, 19.159], [7.716, 0.674, 19.075], [5.842, 4.757, 16.714]]}, "structure_after_r2SCAN": {"cell_angstrom": [10.5, 10.5, 30.0], "elements": "O O Si Si Si Si O Si O O O Si O O O O O O O O Si Si Si Si O O O O O O O Si O O O O O O Si O Si O O O Si Si Si Si O O Si Si Si O O O Si O O O O O O Si Si Si O O O O O O Hf O O O Hf O Hf O O Hf Hf O Hf O O O O Hf O Hf Hf O O O O O O O O O O O O O O O O Hf O O Hf Hf O Hf O O O O Hf Hf Hf O Hf Hf Hf Hf O O O O O O Hf O O O O Hf Hf O O Hf Zr O O Te O O O Te O O O Te O O O Te O O Zr Te O Te O O", "tags": "010000111110011101010010010000100010011011011011111011111011000100110000112111222221222122211122112221212111111212222112121212211211222112112121111111111111111111111111", "positions_angstrom": [[1.488, 1.186, 7.052], [3.884, 1.543, 9.958], [5.208, 3.607, 6.396], [2.001, 6.512, 8.617], [0.108, 1.765, 7.747], [2.524, 10.424, 6.826], [0.383, 3.539, 11.216], [8.799, 0.488, 11.338], [3.552, 3.438, 12.016], [4.138, 0.494, 12.51], [7.795, 1.308, 10.37], [10.142, 4.735, 8.047], [2.964, 9.984, 8.345], [9.281, 7.358, 10.042], [4.58, 9.551, 10.351], [7.869, 10.321, 12.53], [0.076, 7.246, 5.253], [8.438, 7.803, 12.601], [6.92, 10.474, 6.265], [5.688, 8.823, 12.73], [5.449, 0.636, 6.599], [6.545, 5.991, 6.538], [4.111, 4.946, 11.887], [3.738, 6.014, 6.261], [5.057, 3.62, 8.013], [6.784, 3.714, 9.682], [7.717, 6.801, 5.782], [5.443, 2.107, 5.919], [2.614, 6.814, 5.429], [1.752, 9.341, 5.894], [2.229, 7.287, 9.991], [5.653, 4.68, 9.076], [9.348, 0.839, 7.237], [1.266, 7.563, 7.621], [7.076, 8.601, 10.615], [9.539, 5.99, 7.226], [3.376, 6.123, 7.846], [5.07, 5.366, 13.127], [9.438, 4.226, 10.999], [9.103, 8.836, 6.368], [4.377, 9.494, 11.956], [0.356, 1.682, 9.371], [10.342, 3.314, 7.266], [10.067, 1.256, 11.918], [6.985, 2.655, 10.843], [9.23, 7.217, 6.182], [3.814, 1.878, 11.567], [7.218, 8.847, 12.196], [4.75, 5.183, 10.354], [9.255, 4.47, 9.4], [0.715, 1.973, 10.965], [4.172, 0.146, 9.224], [2.181, 7.298, 11.6], [8.199, 3.401, 11.698], [9.508, 5.558, 11.898], [0.624, 7.594, 12.054], [9.612, 7.119, 11.644], [7.96, 9.428, 8.462], [2.095, 1.527, 11.597], [9.452, 9.774, 10.508], [6.523, 4.466, 5.97], [3.907, 4.44, 5.833], [3.986, 0.092, 6.079], [8.452, 8.733, 9.778], [1.427, 7.761, 6.004], [8.323, 10.082, 7.035], [5.669, 2.282, 11.66], [2.77, 5.883, 12.054], [5.176, 6.732, 6.071], [1.083, 5.178, 8.657], [6.45, 5.825, 8.189], [5.37, 0.556, 8.218], [7.557, 6.076, 20.285], [9.186, -0.284, 20.821], [7.482, 3.64, 22.602], [1.787, 1.66, 16.78], [1.829, 9.061, 19.175], [2.192, 4.831, 20.644], [7.483, 7.421, 23.981], [0.488, 6.174, 22.4], [3.983, 3.646, 22.612], [5.733, 4.756, 22.886], [3.981, 7.424, 23.987], [7.557, 6.348, 15.926], [5.733, -0.488, 22.894], [0.483, 3.645, 22.612], [9.232, 0.875, 24.374], [1.007, 4.286, 15.851], [2.232, 0.88, 24.381], [3.982, 2.176, 24.005], [5.733, 0.877, 24.372], [0.226, 1.381, 20.342], [7.353, 1.264, 20.425], [9.33, 5.327, 20.717], [2.233, 8.572, 24.418], [2.233, 3.324, 24.425], [1.843, 7.434, 14.782], [7.348, 5.032, 18.588], [9.229, 3.32, 24.423], [0.486, 8.899, 22.602], [3.975, 0.927, 22.418], [4.33, 2.134, 18.207], [2.231, 6.13, 24.365], [3.424, -0.305, 18.465], [7.481, 0.922, 22.416], [2.294, 7.44, 20.385], [3.436, 5.444, 15.88], [5.675, -0.122, 20.764], [5.741, 5.179, 20.706], [1.696, 6.198, 16.469], [7.133, 2.522, 17.782], [3.971, 6.175, 22.401], [9.045, 9.194, 19.073], [0.485, 7.422, 23.986], [5.735, 8.568, 24.413], [2.233, -0.482, 22.899], [7.483, 8.895, 22.595], [3.327, 2.497, 14.973], [4.869, 7.58, 19.029], [3.981, 8.899, 22.602], [4.4, 8.523, 17.335], [0.483, 2.175, 24.006], [5.625, 3.719, 18.745], [9.234, 6.125, 24.354], [3.977, 6.274, 20.196], [9.233, 4.756, 22.886], [2.232, 4.762, 22.89], [4.028, 0.896, 20.133], [5.467, -0.263, 16.966], [5.736, 3.322, 24.424], [8.314, 1.324, 15.263], [2.336, 2.166, 20.267], [5.731, 6.128, 24.352], [0.484, 0.927, 22.419], [7.483, 2.173, 24.002], [7.39, 3.946, 14.674], [8.994, 2.282, 20.648], [9.232, 8.565, 24.411], [0.333, -0.063, 18.878], [0.621, 6.197, 20.216], [9.234, -0.488, 22.895], [5.694, 2.432, 20.318], [7.481, 6.168, 22.398], [3.868, 1.156, 16.513], [5.174, 5.771, 15.139], [3.09, 8.511, 12.224], [0.062, 7.856, 19.255], [9.009, 7.924, 15.626], [2.464, 7.824, 17.548], [2.336, -0.317, 20.787], [5.127, 7.615, 15.763], [1.663, 9.269, 14.604], [4.03, 4.903, 18.775], [7.792, 7.874, 19.764], [0.26, 3.057, 19.14], [7.84, 4.564, 16.673], [8.356, 9.042, 17.012], [3.096, 9.822, 15.752], [1.193, 5.47, 18.393], [1.454, 2.612, 15.176], [10.142, 6.77, 16.511], [5.732, 1.688, 15.475], [7.202, 0.723, 16.902], [7.021, 2.181, 14.15], [0.101, 9.367, 15.652], [2.025, 3.597, 18.881], [7.731, 0.218, 18.76], [5.905, 4.495, 16.662]]}, "run_times": ["melt and quench of 2 cells with the learned potential PET-MAD, 64 runs (168 atoms): 2,189 to 7,628 s each on 4 vCPUs (AMD EPYC, Intel Xeon).", "r²SCAN relaxation, 128 runs (168 atoms): 124 to 956 s each on 16 vCPUs (AMD EPYC, Intel Xeon).", "HSE06 single point, 3 runs (168 atoms): 392 to 545 s each on 16 vCPUs (AMD EPYC)."]}